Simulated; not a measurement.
{"formula": "La3PtTe2", "space_group": "I4/mmm", "property": "plasma frequency and Fermi velocity", "method": {"name": "r²SCAN+rVV10", "program": "The DFT code and BoltzTraP2 26.3.1", "known_error": "In our tests on 28 metals, its plasma frequencies missed the measured ones by 13% in the median and were mostly too high, most of all in the magnets Fe and FeSn, at 1.7 and 2.6 times the measured."}, "notes": ["BoltzTraP2 interpolated the bands from 638 irreducible k-points. The sums over the Fermi surface are at 300 K, without spin–orbit coupling. The plasma frequency is Drude's, unscreened. All electrons are taken to have one mean free path λ, which isn't calculated. Correlations that make electrons heavier are left out.", "These are the figures of the magnetic order that is given, and can change much with that order."], "caution": "The crystal's structure or ground state is in some doubt; see the notes after the results.", "structure": {"cell": {"a": 4.54, "c": 18.695}, "sites": [["La", "2a", 0, 0, 0], ["La", "4e", 0, 0, 0.3533], ["Pt", "2b", 0, 0, 0.5], ["Te", "4e", 0, 0, 0.1741]], "relaxed_in": "r²SCAN+rVV10", "starting_structure": "a calculated one from the Alexandria database"}, "values": {"plasma_frequency_eV": 2.39, "rms_fermi_velocity_1e5_m_per_s": 2.65, "resistivity_times_mean_free_path_1e-16_ohm_m2": 27.6, "lowest_plasma_frequency_eV": 1.38, "highest_plasma_frequency_eV": 2.76, "resistivity_times_mean_free_path_along_best_axis_1e-16_ohm_m2": 21.5, "resistivity_times_mean_free_path_along_worst_axis_1e-16_ohm_m2": 64.5, "spin_polarisation_of_current_percent": -1}, "ground_state": {"method": "r²SCAN+rVV10", "program": "dft", "energy_above_hull_meV_per_atom": 71, "magnetic_order": "ferromagnetic", "kind_of_order_is_decided_in_this_method": false}, "notes_on_the_results": {"notes": ["The plasma frequency is 2.76 eV in the ab plane and 1.38 along c, with a root mean square of 2.39.", "The resistivity times λ is 21.5 × 10⁻¹⁶ Ω m² in the ab plane and 64.5 along c, with a harmonic mean of 27.6.", "The mean plasma frequency is 1.68 eV for the majority spin and 1.69 eV for the minority spin, which add in squares. In these sums the two spins have 0.55 and 0.45 states per eV and atom, with root-mean-square velocities of 2.52 and 2.81 × 10⁵ m/s. With one relaxation time, the current's spin polarisation is 1%, in favour of the minority spin.", "The remaining notes are on the crystal's structure and ground state.", "The magnetic order is undecided, since the lowest states are too close to rank with confidence. DFT often gives a metal weak moments that the real one lacks, so this one's may not be real."]}, "run_times": {"this_property": ["r²SCAN+rVV10 single point with band energies, 7 runs (6 atoms, 512 k-points, spin-polarised): from 17 s (bands at 48 k-points) to 52 s (bands at 320 k-points) on 16 vCPUs (AMD EPYC), summing to 3.7 min.", "BoltzTraP2, band interpolation and Boltzmann transport, 4 runs (6 atoms): from 4 s (6 bands, 48 irreducible k-points) to 6 s (8 bands, 638 irreducible k-points) on 4 vCPUs (Intel Xeon), summing to 18 s.", "Together these used 60 vCPU-minutes."]}}